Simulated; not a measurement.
{"formula": "SeO2", "space_group": "P4_2/mbc", "property": "surface energy and band edges", "of": {"face": "(1 1 0)", "termination": "half a plane of O, with Se at 0.92 Å beneath it as cut"}, "method": {"name": "r²SCAN+rVV10 on a slab, with HSE06 for the band edges that are marked so", "program": "dft", "known_error": "In our tests on ten faces, ionisation energies were on average 0.4 eV off in HSE06 and 0.8 in r²SCAN, and up to 1.1 and 1.7 too low (MgO), and seven faces' affinities 0.3 and 0.4 eV off on average, and up to 0.9 and 1.2; the surface energy is untested."}, "notes": ["The band edges are the crystal's own, and leave out the face's states in the gap.", "Layers, chains or molecules can stay where the learned potential left them, with forces under the limit, so the outer atoms' moves are unsure.", "The cut leaves half of one plane on each side, and a face that ends in a whole plane can have very different values.", "The cut breaks 6.7 Se–O (1.80 Å) bonds per nm², for the two new faces together.", "The slab is bare and stoichiometric. A learned potential (PET-OMat) chose its cut and starting positions, from which r²SCAN+rVV10 relaxed it, with its middle held. A reconstruction may have been missed.", "The remaining notes are on the crystal's structure and ground state.", "The gap in r²SCAN+rVV10 is typically 20 to 30% too narrow, by our tests."], "structure": {"cell": {"a": 8.283, "c": 5.065}, "sites": [["Se", "8h", 0.1352, 0.207, 0], ["O", "8g", 0.3622, 0.8622, 0.25], ["O", "8h", 0.0586, 0.8278, 0]], "relaxed_in": "r²SCAN+rVV10", "starting_structure": "a calculated one from the Materials Project", "slab": {"atoms": 72, "thickness_A": 17.6, "surface_cell": {"a": 5.06, "b": 11.71, "gamma": 90.0}}}, "values": {"surface_energy_J_per_m2": 0.5, "ionisation_energy_eV": 7.76, "electron_affinity_eV": 3.73, "ionisation_energy_hse06_eV": 8.4, "electron_affinity_hse06_eV": 3.33, "gap_at_face_eV": 3.06, "empty_surface_states_below_conduction_bottom_eV": 0.97, "tensile_surface_stress_averaged_over_directions_N_per_m": 0.5, "outer_atoms_move_out_from_slab_middle_A": {"O": -0.17}}, "ground_state": {"method": "r²SCAN+rVV10", "program": "dft", "energy_above_hull_meV_per_atom": 0, "magnetic_order": "none"}, "notes_on_the_results": {"notes": ["Another cut of this face gives 0.53 J/m².", "The remaining notes are on the crystal's structure and ground state.", "The crystal's relaxation began in space group Pbam with 24 atoms in the primitive cell, and ended within 0.03 Å of the higher symmetry of space group P4_2/mbc."]}, "run_times": {"this_property": ["The learned potential PET-OMat, first guess at the structure, which DFT may not use (24 atoms): 9 s on 4 vCPUs (Intel Xeon).", "The learned potential PET-OMat, screening and relaxations of candidate slabs, 4 runs: from 2.8 min (at most 128 atoms, 1 face) to 13 min (at most 128 atoms, 13 faces) on 16 vCPUs, summing to 26 min.", "r²SCAN+rVV10 relaxation in a fixed cell, 8 runs (cell with vacuum): from 1.9 min (72 atoms, 8 k-points, 4 steps) to 28 min (144 atoms, 4 k-points, 6 steps) on 16 vCPUs, summing to 60 min.", "r²SCAN+rVV10 single point, 12 runs (cell with vacuum): from 15 s (48 atoms, 6 k-points) to 5.0 min (144 atoms, 6 k-points) on 16 vCPUs, summing to 15 min.", "r²SCAN+rVV10 single point, 3 runs (24 atoms): from 12 s (40 k-points) to 26 s (36 k-points) on 4 vCPUs (AMD EPYC), summing to 59 s.", "r²SCAN+rVV10 single point with band energies, 4 runs (cell with vacuum): from 93 s (72 atoms, 12 k-points, bands at 22 k-points) to 13 min (144 atoms, 6 k-points, bands at 14 k-points) on 16 vCPUs, summing to 24 min.", "r²SCAN+rVV10 single point with band energies, 2 runs (24 atoms, bands at 1 k-point): 10 s (16 k-points) and 12 s (36 k-points) on 4 vCPUs (AMD EPYC).", "HSE06 single point with band energies (24 atoms, 16 k-points, bands at 1 k-point): 48 s on 16 vCPUs (AMD EPYC).", "HSE06 single point (96 atoms, 2 k-points, cell with vacuum): 38 min on 32 vCPUs (AMD EPYC).", "HSE06 single point, 3 runs (48 atoms, 6 k-points, cell with vacuum): 9.4 to 22 min each on 16 vCPUs (AMD EPYC), summing to 49 min.", "Together these used 67 vCPU-hours.", "These runs were for 4 cuts of its faces together."]}}